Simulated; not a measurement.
{"formula": "Pd4Pt3Cu", "space_group": "C2/m", "property": "orbital make-up of the electronic states", "method": {"name": "r²SCAN, with Löwdin's projections of the states", "program": "our DFT code", "known_error": "In our tests on 61 crystals, our DFT code and VASP agreed within 0.05 eV on a centre and 1 point on a share nine times in ten, but another choice of orbitals often changes a share by 10 to 60% of itself, and typically moves a centre by 0.1 eV, or by 0.3 for an early metal's d and 0.7 for a metal's p."}, "notes": ["Our DFT code projects the states on free atoms' orbitals, made orthogonal by Löwdin's method, and our own script averages over energy, so counts and shares are approximate.", "A shell's centre is the mean energy of the middle 80% of its filled states, over all its element's atoms, and its marks are the means around their 10% and 90% points. Its count includes its share of the bonds, so a formally empty shell has one too.", "Energies are from the Fermi level, and states are counted down to −12 eV. A shell may have gaps between its marks, so its centre is a mean and needn't be a level. Weight in a distant band can pull a mark far out, and the centre too.", "Densities of states are of both spins, and are converged to about 5%, except beside narrow peaks and in dips. Those at the Fermi level are averaged over about 0.1 eV, so beside a steep edge they take in its tail.", "The rest of the states lies in shells that aren't named, such as most elements' outer s, or in no orbital, as between the atoms. Most metals' empty p shells aren't projected on, so their neighbours' counts and shares take in part of that weight.", "These states are calculated without spin–orbit coupling, which would split Pt 5d."], "caution": "The crystal's structure or ground state is in some doubt; see the notes after the results.", "values": {"filled_shells": {"Pd 4d": {"electrons_per_atom": 9.2, "centre_eV": -2.82, "lower_mark_eV": -5.2, "upper_mark_eV": -0.6}, "Pt 5d": {"electrons_per_atom": 9.0, "centre_eV": -3.1, "lower_mark_eV": -5.4, "upper_mark_eV": -0.5}, "Cu 3d": {"electrons_per_atom": 9.7, "centre_eV": -2.12, "lower_mark_eV": -3.8, "upper_mark_eV": -0.9}}, "states_at_the_fermi_level_per_eV_per_atom": 1.36, "mean_states_per_eV_per_atom_in_ranges_from_the_fermi_level": {"−1.5 to 0 eV": 1.59, "−0.3 to 0 eV": 1.54, "0 to 0.3 eV": 1.02, "0 to 1.5 eV": 0.47}, "shares_at_the_fermi_level_percent": {"Pd 4d": 47, "Pt 5d": 44, "Cu 3d": 4, "the rest": 5}, "states_at_the_fermi_level_per_eV_per_atom_of_its_element": {"Pd 4d": 1.28, "Pt 5d": 1.6, "Cu 3d": 0.39}}, "structure": {"cell": {"a": 8.706, "b": 3.88, "c": 7.785, "beta": 116.62}, "sites": [["Pd", "4i", 0.246, 0, 0.8686], ["Pd", "4i", 0.2532, 0, 0.3802], ["Pt", "2a", 0, 0, 0], ["Pt", "4i", 0.4996, 0, 0.7474], ["Cu", "2c", 0, 0, 0.5]], "relaxed_in": "r²SCAN", "starting_structure": "a calculated one from the Alexandria database"}, "ground_state": {"method": "r²SCAN", "program": "our DFT code", "energy_above_hull_meV_per_atom": 29, "magnetic_order": "ferromagnetic", "kind_of_order_is_decided_in_this_method": false}, "notes_on_the_results": {"notes": ["Within 1.5 eV of the Fermi level the density of states, per eV and atom and averaged over about 0.1 eV, is highest (1.82) at the lower end of that range. Within 1.5 eV of the Fermi level it is lowest (0.25) at +1.35 eV.", "The remaining notes are on the crystal's structure and ground state.", "The magnetic order is undecided, since the lowest states are too close to rank with confidence. DFT often gives a metal weak moments that the real one lacks, so this one's may not be real.", "The moments vanish in a run with spin–orbit coupling, so the magnetic order that is given may exist only without it."]}, "run_times": {"this_property": ["Our DFT code, r²SCAN single point with density of states (8 atoms, 10×10×10 k-mesh, 19×19×19 k-mesh for the density of states, spin-polarised): 2.2 min on 16 vCPUs (AMD EPYC)."]}}